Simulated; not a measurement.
{"formula": "HfZr4N4", "space_group": "I4/m", "property": "band gap", "method": {"name": "HSE06, without phonons or spin–orbit coupling", "program": "dft", "known_error": "In our tests HSE06 closed several narrow gaps, of up to 0.3 eV, and an optical one of 0.75 eV. A zero can also be false where the real crystal has a lower symmetry."}, "notes": ["The calculation keeps the crystal's symmetry, so it could miss a gap that needs orbitals or charges to order, or atoms to pair."], "structure": {"cell": {"a": 7.176, "c": 4.661}, "sites": [["Hf", "2a", 0, 0, 0], ["Zr", "8h", 0.193, 0.3951, 0], ["N", "8h", 0.0988, 0.7019, 0]], "relaxed_in": "r²SCAN", "starting_structure": "a calculated one from the Alexandria database"}, "values": {"band_gap_eV": 0.0}, "ground_state": {"method": "r²SCAN", "program": "dft", "energy_above_hull_meV_per_atom": 27, "band_gap_eV": 0.0, "band_gap_with_spin_orbit_eV": 0.0, "magnetic_order": "none"}, "run_times": {"this_property": ["HSE06 single point with band energies (9 atoms, 6×6×6 k-mesh, bands at 7 k-points): 3.0 min on 16 vCPUs (AMD EPYC)."]}}